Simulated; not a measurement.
{"formula": "(O2)SnF5", "space_group": "C2", "property": "spontaneous polarisation and its reversal", "method": {"name": "r²SCAN+rVV10, by the Berry phase along a path from a relaxed non-polar structure, at 0 K", "program": "The DFT code, with our own scripts for that structure, the path, the branch and the barrier", "known_error": "In our tests on 22 ferroelectric phases, the polarisation at 0 K was typically 28% from the one measured at finite temperature and usually too high, by half or more in all five with barriers under 5 meV per atom. At worst it was 6.6 times the measured one in SrBi₂Ta₂O₉ and 3.5 times in Sn₂P₂S₆, or 1.9 and 2.3 times other published values, which we took up only after seeing those misses. No measurement tests the barrier or the field."}, "notes": ["The polarisation is the change from the reference, a non-polar structure halfway to the reversed crystal, on the one branch that the Berry phase follows over 6 points of a path from there to the crystal, which are interpolated and not relaxed. It is the charge that this route carries, and one that moves other atoms, or turns whole molecules, can give another size or the opposite sign.", "The reference was relaxed with its symmetry held, and is given with its own axes, origin and order of sites.", "The shifts of the crystal's sites run from the reference to the crystal, and are measured from the mean of the F atoms.", "The reference is the top of the path. Another route could be easier.", "The ideal field comes from the path's steepest slope of the energy against the polarisation, with the whole crystal turning over at once. Real crystals switch at far lower fields, by moving the walls between domains, if they don't break down first.", "Of five far references that were found, DFT was given only the two that a learned potential, PET-OMat, chose after relaxing each itself. No value here is the potential's.", "References were sought only in the crystal's primitive cell. An antipolar order that needs a larger cell wasn't tried, and could lie far lower, even below the crystal.", "Where a cation has a lone pair, as Pb, Bi and Sn can, r²SCAN can greatly overstate the polar distortion, as it did in PbTiO₃ and Sn₂P₂S₆.", "The values leave out spin–orbit coupling.", "The remaining notes are on the crystal's structure and ground state.", "Where the moments lie on non-metals, the gap in r²SCAN+rVV10 can be far narrower than a hybrid functional's.", "r²SCAN+rVV10 can choose the wrong magnetic order, or give one to a crystal that really has none."], "caution": "Some of these results are doubtful; see the notes after them.", "structure": {"cell": {"a": 9.008, "b": 4.094, "c": 6.628, "beta": 117.82}, "sites": [["Sn", "2a", 0, 0, 0], ["O", "2b", 0, 0.5297, 0.5], ["O", "2b", 0, 0.8076, 0.5], ["F", "2a", 0, 0.4984, 0], ["F", "4c", 0.1397, -0.0063, 0.843], ["F", "4c", 0.1917, 0.9956, 0.2969]], "relaxed_in": "r²SCAN+rVV10", "starting_structure": "a calculated one from the Alexandria database"}, "values": {"spontaneous_polarisation_μC_per_cm2": 17.5, "switching_barrier_upper_bound_meV_per_atom": 9.3, "polar_well_depth_upper_bound_meV_per_atom": 9.3, "ideal_switching_field_upper_bound_MV_per_cm": 10.5, "its_components_along_the_axes_μC_per_cm2": {"b": 17.5}, "quanta_between_branches_μC_per_cm2": {"b": 60.7}, "shifts_along_the_polarisation_Å": {"Sn": 0.02, "O1": 0.71, "O2": 0.71, "F1": 0.01, "F2": -0.01, "F3": 0.0}, "reference_band_gap_eV": 0.89, "reference_energy_above_the_crystal_meV_per_atom": 9.3, "reference_structure": {"space_group": "C2/m", "cell": {"a": 9.1, "b": 4.081, "c": 6.354, "beta": 116.9}, "sites": [["Sn", "2a", 0, 0, 0], ["O", "4h", 0, 0.3609, 0.5], ["F", "2b", 0, 0.5, 0], ["F", "4i", 0.1368, 0, 0.8319], ["F", "4i", 0.1872, 0, 0.305]]}}, "ground_state": {"method": "r²SCAN+rVV10", "program": "dft", "energy_above_hull_meV_per_atom": 0, "magnetic_order": "ferromagnetic", "kind_of_order_is_decided_in_this_method": false}, "notes_on_the_results": {"notes": ["Those differ slightly, which adds to the error of any difference between the runs, and can by itself fail a check.", "The path has a gap at every point that was calculated.", "Another reference, in space group C2/m, lies 593 meV per atom above the crystal. It gives no polarisation, since its moments aren't the crystal's.", "The search went on to far references, which take a large shear, or a shift of over 1.2 Å for some atom or 0.56 Å as a root mean square. Their paths' values are printed only for comparison, since a real crystal may well not switch by so long a route.", "A far one, in space group Immm, lies 60.8 meV per atom above the crystal. Its unrelaxed path's barrier is 60.8 meV per atom, and it carries 17.5 μC/cm².", "A far one, in space group I-4, lies 58.4 meV per atom above the crystal. It gives no polarisation, since it came out with no gap, or one under 0.15 eV, which in a magnet may be a failing of the calculation.", "The remaining notes are on the crystal's structure and ground state.", "The magnetic order is undecided, since the lowest states are too close to rank with confidence."]}, "run_times": {"this_property": ["r²SCAN+rVV10 relaxation, with its SCF unconverged (8 atoms, 100 k-points, spin-polarised): 60 s on 16 vCPUs (AMD EPYC).", "r²SCAN+rVV10 relaxation (8 atoms, 100 k-points, spin-polarised, 15 steps): 3.6 min on 16 vCPUs (AMD EPYC).", "r²SCAN+rVV10 relaxation, 10 runs (8 atoms, spin-polarised): from 9 s (432 k-points, 2 steps) to 17 s (360 k-points, 7 steps) on 16 vCPUs (AMD EPYC), summing to 2.1 min.", "r²SCAN+rVV10 relaxation (8 atoms, 81 k-points, spin-polarised, 10 steps): 25 s on 4 vCPUs (AMD EPYC).", "r²SCAN+rVV10 single point with band energies, 7 runs (8 atoms, spin-polarised): from 7 s (432 k-points, bands at 23 k-points) to 17 s (360 k-points, bands at 341 k-points) on 16 vCPUs (AMD EPYC), summing to 75 s.", "r²SCAN+rVV10 single point with Berry-phase polarisation, 15 runs (8 atoms, 8×8×8 k-mesh, spin-polarised): 9 to 26 s each on 16 vCPUs (AMD EPYC), summing to 3.8 min.", "The learned potential PET-OMat, screening of polarisation-switching paths (8 atoms, 5 paths): 17 s on 4 vCPUs (AMD EPYC).", "Together these used 3.2 vCPU-hours."]}}